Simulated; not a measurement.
{"formula": "TaCr2", "space_group": "P6_3/mmc", "property": "Bader charges", "method": {"name": "r²SCAN, with Bader's analysis of the density", "program": "our DFT code", "known_error": "In our tests on over 100 crystals, our DFT code's and VASP's mean charges of an element differed by 0.01 e in the median, and by about 0.3 e at most, in perchlorates, where our DFT code's match a calculation with all the electrons."}, "notes": ["A Bader charge is not an oxidation state: in a salt it's usually smaller, and in an alloy it also counts how the atoms share the space.", "Our own script averages the atoms' charges, and gives any maximum of the density on a bond between two like atoms of a non-metal or metalloid to those atoms.", "Electrons between the atoms, as in an electride, count as an atom's unless the density has a maximum there.", "The values leave out spin–orbit coupling.", "The remaining notes are on the crystal's structure and ground state.", "A real form can lie above another if it is made at high pressure or temperature. DFT can also misrank two forms, as r²SCAN puts rutile above anatase, and hcp Co above bcc.", "r²SCAN puts the magnetic metals Cr, Fe and Co too low in energy beside many of their compounds, so one that has been made can seem unstable, most of all where that element is among its competing phases."], "caution": "The crystal's structure or ground state is in some doubt; see the notes after the results.", "values": {"mean_charges_e": {"Ta": 0.72, "Cr": -0.36}, "mean_basin_volumes_Å3": {"Ta": 15.3, "Cr": 12.9}}, "structure": {"cell": {"a": 4.869, "c": 7.995}, "sites": [["Ta", "4f", "1/3", "2/3", 0.06], ["Cr", "2a", 0, 0, 0], ["Cr", "6h", 0.8302, 0.6604, 0.25]], "relaxed_in": "r²SCAN", "starting_structure": "a measured one from the Crystallography Open Database"}, "ground_state": {"method": "r²SCAN", "program": "our DFT code", "energy_above_hull_meV_per_atom": 72, "magnetic_order": "none"}, "notes_on_the_results": {"notes": ["The remaining notes are on the crystal's structure and ground state.", "Another structure of this formula, one from the Materials Project in space group Fd-3m, lies 12 meV per atom below the crystal."]}, "run_times": {"this_property": ["Our DFT code, r²SCAN single point with Bader charges (12 atoms, 700 k-points): 39 s on 4 vCPUs (AMD EPYC)."]}}